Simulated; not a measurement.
{"formula": "PbUO2(SeO3)2", "space_group": "Pmc2_1", "property": "spin–orbit splittings at the band edges", "method": {"name": "r²SCAN with spin–orbit coupling", "program": "dft", "known_error": "In our tests on 11 semiconductors with no atom heavier than tellurium, r²SCAN's split-off energies were typically 5% under the measured ones (in Carrier and Wei, arXiv:cond-mat/0403409), while its gaps are usually too narrow, and its spin splittings have had only one test against measurement (Sakano et al., arXiv:1205.3005)."}, "notes": ["The bands, and so the gap, were made self-consistent with spin–orbit coupling, with no atom moved.", "Coordinates of k are in the reciprocal axes of the conventional cell.", "The remaining notes are on the crystal's structure and ground state.", "Where empty 5f levels set the gap, that in r²SCAN can be far narrower than a hybrid functional's, and we haven't tested it against measurement.", "With spin–orbit coupling a gap in r²SCAN is usually too narrow, so it needn't be nearer the real one than the gap without."], "caution": "Some of these results are doubtful; see the notes after them.", "values": {"r²SCAN_gap_without_the_coupling_eV": 2.17, "r²SCAN_gap_with_the_coupling_eV": 1.97, "valence_top_at": "near k = (0, 0.42, 0)", "conduction_bottom_at": "near k = (0.25, 0, 0.33)", "valence_spin_splitting_meV": 13, "valence_spin_splitting_coefficient_α_eV_Å": 0.13, "conduction_spin_splitting_meV": 3}, "structure": {"cell": {"a": 11.955, "b": 5.922, "c": 11.464}, "sites": [["Pb", "2a", 0, 0.0082, 0], ["Pb", "2b", 0.5, 0.4377, 0.2003], ["U", "4c", 0.2481, 0.5039, 0.4454], ["Se", "2a", 0, 0.3531, 0.2516], ["Se", "2b", 0.5, 0.1043, 0.9326], ["Se", "4c", 0.2677, 0.1391, 0.669], ["O", "2a", 0, 0.0893, 0.1995], ["O", "2b", 0.5, 0.1993, 0.7948], ["O", "4c", 0.1073, 0.3318, 0.3503], ["O", "4c", 0.1529, 0.3249, 0.0313], ["O", "4c", 0.1652, 0.1975, 0.5692], ["O", "4c", 0.2197, 0.2508, 0.7951], ["O", "4c", 0.3463, 0.3406, 0.3589], ["O", "4c", 0.3518, 0.3509, 0.6135], ["O", "4c", 0.3902, 0.245, 0.9969]], "relaxed_in": "r²SCAN", "starting_structure": "a measured one from the Crystallography Open Database"}, "ground_state": {"method": "r²SCAN", "program": "dft", "energy_above_hull_meV_per_atom": 0, "magnetic_order": "none"}, "notes_on_the_results": {"notes": ["r²SCAN's gap with the coupling, 1.97 eV, is well under HSE06's with spin–orbit coupling, 3.31, which can make the spin splittings many times too large.", "Without the coupling, neither edge is a threefold level that lies clear of the other bands, so no split-off energy is given.", "Spins at the valence edge: the band's two branches lie 13 meV apart. The edge lies 0.088 Å⁻¹ from the zone-boundary point k = (0, 0.5, 0), where time reversal makes them meet, and 4.8 meV higher than the band there. Near that point they part by 2αk, with a linear coefficient α of 0.13 eV Å along [1 0 0], 0.08 along [0 1 0], and next to nothing at right angles to both. The edge's offset is partly in a direction with less splitting, and parts the levels only as 0.053 Å⁻¹ would at the largest α. The spins circle round the point at right angles to k, in Rashba's pattern. Their component along any one axis makes up at most 74% of their squared length, with each direction of k weighted by its splitting squared. Rashba's pattern makes up 94% of the spins' squared length, with the same weights.", "Spins at the conduction edge: the band's two branches lie 2.9 meV apart. The edge lies 0.160 Å⁻¹ from the zone-boundary point k = (0, 0, 0.5), where time reversal makes them meet, and 8.7 meV lower than the band there. That is more than the splitting, so the edge has been moved by something else, and no linear coefficient describes it.", "The remaining notes are on the crystal's structure and ground state.", "The ground state's band edges weren't searched for again with spin–orbit coupling, so its gap with that may be too wide."]}, "run_times": {"this_property": ["r²SCAN+SOC single point with band energies (48 atoms, 12 k-points, with a search for the band edges over many further k-points): 11 min on 16 vCPUs (AMD EPYC)."]}}